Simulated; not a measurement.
{"formula": "Al10Ge2O19", "space_group": "Cmc2_1", "property": "phonon spectrum", "method": {"name": "harmonic phonons by finite displacements in r²SCAN", "program": "The DFT code for the forces and phonopy 4.13 for the interpolation, with our own scripts for the force constants and sums", "known_error": "In our tests of r²SCAN on insulators without moments, the highest optical frequency at Γ, without any longitudinal shift, was typically 1.3% from the measured one (91 crystals) and the entropy at 298 K 1.2% (62), with nine in ten within about 6 and 4%, but one soft polar mode was 30% too low."}, "notes": ["The force constants are from frozen waves at 6 distinct wavevectors, on a superlattice that is at least 11 Å across.", "The LO–TO splitting is from Born charges and ε∞ found by perturbation theory with r²SCAN.", "The optical frequencies at Γ are without the shift of the longitudinal modes.", "The sums over the modes are given whether or not the crystal survives to each temperature, and leave out anharmonicity and thermal expansion.", "An instability between the calculated wavevectors could be missed, as could a weak one to a uniform strain.", "The Debye temperature is that of a Debye spectrum with the same mean frequency, and can lie far from the usual one, which rests on the sound waves.", "The dispersion's lines are in the reciprocal axes of the conventional cell, and run from Γ up to the wave that doubles the primitive cell. A point with * is interpolated, which is least sure for the lowest branches, and can make a real mode imaginary. At ζ = 0 the longitudinal modes have their shift for that direction. Only the lowest and the highest modes are listed, and … stands for the rest.", "Wavevectors q are in the reciprocal axes of the conventional cell. After ≡ comes the shortest equivalent one.", "The remaining notes are on the crystal's structure and ground state.", "The gap in r²SCAN is typically 20 to 30% too narrow, by our tests."], "structure": {"cell": {"a": 5.866, "b": 30.504, "c": 7.754}, "sites": [["Al", "4a", 0, 0.0236, 0], ["Al", "4a", 0, 0.0986, 0.3449], ["Al", "4a", 0, 0.2767, 0.0299], ["Al", "4a", 0, 0.3557, 0.3635], ["Al", "4a", 0, 0.4016, 0.8438], ["Al", "4a", 0, 0.4716, 0.5138], ["Al", "8b", 0.2431, 0.4411, 0.1712], ["Al", "8b", 0.2472, 0.3147, 0.6992], ["Ge", "4a", 0, 0.118, 0.9658], ["Ge", "4a", 0, 0.2552, 0.3871], ["O", "4a", 0, 0.0257, 0.6053], ["O", "4a", 0, 0.0758, 0.1267], ["O", "4a", 0, 0.0982, 0.7579], ["O", "4a", 0, 0.1535, 0.2719], ["O", "4a", 0, 0.2254, 0.139], ["O", "4a", 0, 0.282, 0.5899], ["O", "4a", 0, 0.3033, 0.2409], ["O", "4a", 0, 0.3428, 0.8011], ["O", "4a", 0, 0.4022, 0.2446], ["O", "4a", 0, 0.4275, 0.6506], ["O", "4a", 0, 0.4753, 0.0988], ["O", "8b", 0.2447, 0.1524, 0.9885], ["O", "8b", 0.2468, 0.0893, 0.4586], ["O", "8b", 0.2463, 0.2764, 0.8996], ["O", "8b", 0.249, 0.468, 0.3876]], "relaxed_in": "r²SCAN", "starting_structure": "a calculated one from the Materials Project"}, "values": {"has_imaginary_modes": false, "highest_frequency_cm-1": 1045, "optical_frequencies_at_gamma_cm-1": [79, 89, 93, 93, 108, 118, 142, 149, 155, 156, 157, 157, 162, 173, 175, 181, 187, 193, 196, 199, 200, 207, 210, 210, 215, 215, 223, 223, 229, 229, 244, 246, 247, 249, 249, 252, 254, 257, 262, 263, 266, 269, 275, 286, 286, 289, 293, 294, 297, 297, 300, 303, 304, 304, 310, 314, 316, 319, 320, 331, 334, 335, 338, 340, 344, 347, 354, 356, 356, 362, 365, 370, 373, 378, 379, 379, 387, 390, 390, 392, 399, 401, 406, 409, 410, 413, 423, 426, 431, 444, 449, 450, 455, 471, 478, 486, 493, 494, 505, 507, 520, 522, 522, 522, 526, 529, 532, 538, 544, 546, 546, 551, 551, 555, 555, 561, 562, 571, 578, 585, 593, 593, 597, 598, 612, 616, 624, 629, 630, 632, 633, 653, 665, 667, 672, 677, 677, 680, 687, 703, 710, 727, 729, 743, 746, 747, 752, 752, 753, 754, 766, 770, 771, 783, 794, 797, 797, 806, 814, 814, 816, 822, 823, 833, 839, 840, 840, 841, 842, 853, 854, 861, 867, 867, 878, 885, 905, 917, 922, 957, 974, 1024, 1027], "highest_longitudinal_frequency_at_gamma_cm-1": 1045, "frequencies_at_zone_boundary_cm-1": {"q = (1, 0, 0) ≡ (0, 1, 0)": [46, 46, 50, 51, 82, 89, 100, 111, 129, 130, 132, 144, 152, 161, 163, 164, 167, 180, 183, 190, 192, 197, 201, 205, 205, 209, 212, 212, 222, 222, 225, 232, 232, 235, 238, 244, 248, 250, 258, 259, 260, 262, 265, 271, 272, 283, 284, 286, 287, 292, 293, 294, 297, 300, 302, 303, 306, 308, 316, 318, 321, 321, 322, 326, 338, 340, 343, 344, 346, 353, 356, 362, 364, 367, 372, 379, 380, 380, 382, 388, 389, 391, 393, 403, 405, 408, 409, 410, 415, 423, 424, 435, 444, 451, 455, 458, 468, 478, 486, 499, 501, 511, 511, 513, 517, 520, 521, 523, 535, 535, 544, 547, 548, 548, 551, 555, 556, 559, 559, 572, 572, 585, 585, 590, 593, 601, 602, 613, 614, 622, 630, 632, 633, 633, 665, 667, 670, 673, 677, 677, 681, 688, 702, 722, 726, 739, 746, 747, 748, 752, 752, 752, 766, 770, 773, 778, 792, 792, 799, 801, 810, 815, 816, 819, 824, 827, 839, 840, 840, 840, 841, 842, 854, 858, 867, 867, 873, 874, 887, 905, 917, 950, 957, 974, 1024, 1040], "q = (1, 0, 1/2) ≡ (0, 1, 1/2)": [70, 70, 101, 101, 109, 109, 122, 122, 124, 124, 138, 138, 154, 154, 154, 154, 165, 165, 171, 171, 183, 183, 195, 195, 197, 197, 206, 206, 216, 216, 226, 226, 242, 242, 253, 253, 260, 260, 266, 266, 268, 268, 275, 275, 275, 275, 286, 286, 291, 291, 291, 291, 298, 298, 306, 306, 309, 309, 316, 316, 319, 319, 327, 327, 332, 332, 340, 340, 345, 345, 353, 353, 361, 361, 366, 366, 377, 377, 385, 385, 388, 388, 397, 397, 400, 400, 408, 408, 416, 416, 442, 442, 444, 444, 455, 455, 480, 480, 481, 481, 504, 504, 513, 513, 517, 517, 526, 526, 539, 539, 541, 541, 546, 546, 552, 552, 562, 562, 564, 564, 566, 566, 593, 593, 594, 594, 615, 615, 618, 618, 634, 634, 636, 636, 660, 660, 674, 674, 677, 677, 686, 686, 711, 711, 739, 739, 748, 748, 752, 752, 752, 752, 767, 767, 779, 779, 786, 786, 795, 795, 804, 804, 820, 820, 829, 829, 839, 839, 841, 841, 844, 844, 863, 863, 867, 867, 878, 878, 904, 904, 925, 925, 951, 951, 1040, 1040], "q = (0, 0, 1/2)": [80, 80, 100, 100, 104, 104, 116, 116, 124, 124, 143, 143, 150, 150, 151, 151, 165, 165, 166, 166, 191, 191, 197, 197, 198, 198, 206, 206, 213, 213, 234, 234, 242, 242, 254, 254, 260, 260, 262, 262, 268, 268, 275, 275, 276, 276, 283, 283, 284, 284, 292, 292, 305, 305, 306, 306, 312, 312, 315, 315, 320, 320, 323, 323, 327, 327, 340, 340, 347, 347, 359, 359, 361, 361, 366, 366, 373, 373, 385, 385, 391, 391, 398, 398, 400, 400, 408, 408, 414, 414, 442, 442, 444, 444, 453, 453, 481, 481, 482, 482, 498, 498, 516, 516, 517, 517, 528, 528, 536, 536, 540, 540, 546, 546, 552, 552, 563, 563, 564, 564, 571, 571, 593, 593, 595, 595, 615, 615, 617, 617, 636, 636, 637, 637, 658, 658, 672, 672, 677, 677, 688, 688, 710, 710, 737, 737, 748, 748, 752, 752, 760, 760, 767, 767, 769, 769, 788, 788, 794, 794, 808, 808, 820, 820, 832, 832, 839, 839, 841, 841, 843, 843, 864, 864, 867, 867, 876, 876, 907, 907, 922, 922, 951, 951, 1041, 1041], "q = (1/2, 1/2, 0)": [93, 104, 120, 120, 126, 126, 134, 137, 138, 147, 148, 159, 161, 163, 173, 174, 187, 188, 192, 193, 200, 201, 205, 210, 213, 215, 215, 219, 220, 224, 228, 234, 241, 246, 247, 251, 257, 262, 264, 268, 269, 272, 278, 284, 292, 293, 295, 299, 299, 302, 303, 305, 305, 309, 314, 317, 322, 322, 328, 330, 330, 339, 342, 343, 345, 350, 358, 360, 365, 366, 378, 379, 384, 388, 391, 395, 395, 396, 398, 401, 405, 405, 411, 414, 418, 421, 423, 426, 434, 434, 438, 443, 449, 451, 451, 453, 457, 460, 464, 465, 468, 475, 480, 482, 486, 486, 489, 496, 497, 501, 521, 523, 526, 530, 532, 533, 539, 542, 543, 562, 564, 575, 578, 581, 586, 587, 596, 605, 612, 614, 627, 629, 641, 642, 646, 655, 669, 670, 672, 678, 687, 688, 694, 695, 715, 721, 725, 726, 732, 738, 741, 742, 754, 763, 765, 768, 793, 800, 802, 804, 805, 811, 812, 815, 817, 824, 840, 846, 855, 861, 869, 872, 877, 880, 883, 883, 896, 900, 925, 929, 934, 941, 961, 969, 1020, 1020], "q = (1/2, 1/2, 1/2)": [97, 97, 124, 124, 135, 135, 141, 141, 153, 153, 157, 157, 166, 166, 171, 171, 180, 180, 190, 190, 200, 200, 202, 202, 216, 216, 223, 223, 233, 233, 241, 241, 246, 246, 249, 249, 254, 254, 260, 260, 267, 267, 270, 270, 286, 286, 289, 289, 297, 297, 300, 300, 310, 310, 316, 316, 326, 326, 334, 334, 345, 345, 350, 350, 352, 352, 359, 359, 368, 368, 377, 377, 382, 382, 388, 388, 392, 392, 399, 399, 411, 411, 416, 416, 419, 419, 425, 425, 429, 429, 433, 433, 444, 444, 445, 445, 458, 458, 462, 462, 467, 467, 471, 471, 485, 485, 494, 494, 509, 509, 520, 520, 533, 533, 534, 534, 551, 551, 556, 556, 562, 562, 582, 582, 589, 589, 598, 598, 612, 612, 622, 622, 631, 631, 647, 647, 667, 667, 684, 684, 690, 690, 702, 702, 730, 730, 732, 732, 736, 736, 750, 750, 751, 751, 767, 767, 790, 790, 795, 795, 808, 808, 816, 816, 826, 826, 842, 842, 849, 849, 870, 870, 882, 882, 888, 888, 907, 907, 922, 922, 931, 931, 950, 950, 1027, 1027]}, "dispersion_cm-1": {"(ζ, 0, 0)": {"ζ = 0": [0, 0, 0, 79, 89, 93, 93, 108, 118, 142, 149, 155, 156, 157, 157, 162, 173, "…", 957, 970, 974, 1024, 1027], "ζ = 1/2*": [95, 100, 120, 122, 123, 130, 131, 137, 141, 144, 149, 159, 163, 163, 168, "…", 941, 961, 969, 1020, 1021], "ζ = 1": [46, 46, 50, 51, 82, 89, 100, 111, 129, 130, 132, 144, 152, 161, 163, "…", 950, 957, 974, 1024, 1040]}, "(0, ζ, 0)": {"ζ = 0": [0, 0, 0, 79, 89, 93, 93, 108, 120, 149, 149, 155, 156, 157, 157, 162, 174, "…", 950, 957, 974, 1024, 1040], "ζ = 1/2*": [24, 25, 44, 68, 71, 92, 110, 113, 122, 127, 145, 148, 153, 162, 163, "…", 950, 957, 974, 1024, 1040], "ζ = 1": [46, 46, 50, 51, 82, 89, 100, 111, 129, 130, 132, 144, 152, 161, 163, "…", 950, 957, 974, 1024, 1040]}, "(0, 0, ζ)": {"ζ = 0": [0, 0, 0, 80, 89, 93, 93, 109, 118, 142, 149, 155, 156, 157, 158, 162, 173, "…", 922, 957, 974, 1027, 1045], "ζ = 1/4*": [47, 55, 79, 82, 88, 102, 105, 114, 124, 133, 136, 143, 154, 160, 162, "…", 922, 953, 963, 1033, 1044], "ζ = 1/2": [80, 80, 100, 100, 104, 104, 116, 116, 124, 124, 143, 143, 150, 150, 151, 151, 165, 165, 166, 166, 191, 191, 197, 197, 198, 198, 206, 206, 213, 213, "…", 876, 876, 907, 907, 922, 922, 951, 951, 1041, 1041]}}, "density_of_states": {"bin_width_cm-1": 100, "percent_of_modes": [2, 10, 16, 16, 12, 12, 9, 9, 10, 3, 1]}, "mean_frequency_cm-1": 484, "mean_frequency_by_element_cm-1": {"Al": 453, "Ge": 296, "O": 520}, "debye_temperature_of_the_mean_frequency_K": 928, "widest_gap_cm-1": 46, "branch_groups": [{"branches": 184, "range_cm-1": [0, 974], "kinetic_energy_percent": {"O": 61, "Al": 32}}, {"branches": 2, "range_cm-1": [1020, 1045], "kinetic_energy_percent": {"O": 76, "Al": 24}}], "zero_point_energy_meV_per_atom": 90.0, "vibrational_free_energy_meV_per_atom": {"50 K": 90, "100 K": 89, "200 K": 84, "298 K": 74, "600 K": 10, "1000 K": -126}, "vibrational_entropy_J_per_K_mol_atoms": {"50 K": 0.4, "100 K": 2.2, "200 K": 7.6, "298 K": 13.1, "600 K": 26.6, "1000 K": 38.3}, "isochoric_heat_capacity_J_per_K_mol_atoms": {"50 K": 1.1, "100 K": 4.6, "200 K": 11.5, "298 K": 16.1, "600 K": 21.9, "1000 K": 23.7}, "isochoric_specific_heat_at_298_K_J_per_g_K": 0.695, "mean_on_site_force_constant_N_per_m": {"Al": 400, "Ge": 553, "O": 312}, "rms_displacement_along_one_axis_at_298_K_Å": {"Al": 0.064, "Ge": 0.061, "O": 0.076}, "rms_displacement_along_one_axis_at_0_K_Å": {"Al": 0.043, "Ge": 0.034, "O": 0.053}, "rms_displacement_by_axis_at_298_K_Å": {"Al": {"a": 0.058, "b": 0.067, "c": 0.065}, "Ge": {"a": 0.057, "b": 0.059, "c": 0.065}, "O": {"a": 0.07, "b": 0.081, "c": 0.077}}}, "ground_state": {"method": "r²SCAN", "program": "dft", "energy_above_hull_meV_per_atom": 67, "magnetic_order": "none"}, "notes_on_the_results": {"notes": ["The zone's boundary is listed only where a wave doubles the cell. The softest mode there has 39% of its kinetic energy on O, 32% on Ge and 29% on Al, and moves the atoms mostly along a."]}, "run_times": {"this_property": ["r²SCAN single point, 469 runs: from 18 s (62 atoms, 48 k-points) to 4.0 min (124 atoms, 24 k-points) on 16 vCPUs, summing to 8.3 h.", "r²SCAN DFPT permittivity and Born charges with their ground state (62 atoms, 20 k-points, further k-points of its own for the field's response): 36 s on 16 vCPUs (AMD EPYC).", "phonopy, phonon spectrum and thermal properties from given force constants (62 atoms): 21 s on 4 vCPUs (AMD EPYC).", "phonopy, phonon density of states from given force constants (62 atoms): 7 s on 4 vCPUs (AMD EPYC).", "phonopy, phonon dispersion from given force constants (62 atoms): 4 s on 4 vCPUs (AMD EPYC).", "Together these used 133 vCPU-hours."]}}